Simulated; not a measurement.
{"formula": "Li2YNpF8", "space_group": "I-4", "property": "magnetic ground state among collinear orders", "method": {"name": "r²SCAN", "program": "dft", "known_error": "On compounds of Ce, Yb and the actinides in our tests, it told rightly whether a magnet has a net moment or is an antiferromagnet in 29 of 41, and gave moments to 30 of 43 that have no magnetic order."}, "notes": ["The moments are spins alone, and a site's is that within a sphere whose radius is about 0.4 of its atom's shortest bond.", "The values with spin–orbit coupling rest on a further run, with no atom moved and the spins started along c. All the others leave it out. A small change in an actinide's spin doesn't show that the coupling matters little.", "A partly filled 5f shell has several states in r²SCAN, and a calculation can end in one that is up to 0.1 eV per atom above the lowest, with another gap and another ranking of the magnetic orders.", "The moments on neptunium are the spins alone, without the orbital moment, which opposes the spin and is usually as large or larger. The real moments on neptunium, and their order, may be quite different, or they may vanish.", "r²SCAN puts the filled 5f levels of neptunium too high and the empty ones too low, so the real gap may be much wider than r²SCAN's, as it was by 1.5 to 2 eV in our tests of three dioxides.", "With spin–orbit coupling a gap in r²SCAN is usually too narrow, so it needn't be nearer the real one than the gap without."], "caution": "Some of these results are doubtful; see the notes after them.", "values": {"magnetic_order": "ferromagnetic", "kind_of_order_is_decided_in_this_method": false, "net_moment_μB_per_formula_unit": 4.0, "magnetisation_T": 0.31, "site_moments_μB": {"Np": 3.48}, "with_spin_orbit": {"sizes_of_spin_moments_μB": {"Np": 3.36}, "net_spin_moment_μB_per_formula_unit": 3.88}, "without_it_on_the_same_k_points": {"sizes_of_spin_moments_μB": {"Np": 3.48}, "net_spin_moment_μB_per_formula_unit": 4.0}, "list_of_orders_from_another_structure_or_filling": [{"order": "spins opposed in half of the Np–Np pairs at 5.22 Å and half at 6.68 Å", "energy_meV_per_magnetic_atom": -124}, {"order": "spins opposed in all of the Np–Np pairs at 5.22 Å and half at 6.68 Å", "energy_meV_per_magnetic_atom": -124}, {"order": "parallel spins", "energy_meV_per_magnetic_atom": 0}, {"order": "spins opposed in none of the Np–Np pairs at 5.22 Å and all at 6.68 Å", "energy_meV_per_magnetic_atom": 0.1}]}, "structure": {"cell": {"a": 5.228, "c": 11.128}, "sites": [["Li", "2a", 0, 0, 0], ["Li", "2c", 0, 0.5, 0.25], ["Y", "2b", 0, 0, 0.5], ["Np", "2d", 0, 0.5, 0.75], ["F", "8g", 0.149, 0.2233, 0.3353], ["F", "8g", 0.1691, 0.7233, 0.9241]], "relaxed_in": "r²SCAN", "starting_structure": "a calculated one from the Alexandria database"}, "ground_state": {"method": "r²SCAN", "program": "dft", "energy_above_hull_meV_per_atom": 31}, "notes_on_the_results": {"notes": ["By their coarse meshes of k-points, the list's energies can be several meV off.", "The magnetic order is undecided, since the lowest states are too close to rank with confidence. One of them has opposed spins and no net moment, and the values are for another.", "This is the lowest state found from four collinear starts. The list's distances and energies, per Np, are from rougher runs with fewer k-points, on the structure to which parallel spins first relaxed. With the two compared states relaxed and with the full k-points, the best other state lies within 0.1 meV per Np of it.", "Parallel spins gain 130 meV per Np by a distortion that changes the crystal's symmetry, to which an opposed order led, and the comparison allows for that. Much of that gain may come from another filling of the f orbitals, and not from the atoms' moves.", "A distortion to a lower symmetry strains the crystal by up to 0.8% and shifts atoms by up to 0.04 Å, which is averaged out in the structure that is given.", "The list is from before parallel spins gained 130 meV per Np, so its differences hold much of that gain, and aren't couplings of the spins."]}}